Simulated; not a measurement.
{"formula": "Zn2Si2As3P", "space_group": "C2", "property": "point defect", "of": {"defect": "O on P's site"}, "method": {"name": "HSE06 supercell at one k-point, with the atoms held where r²SCAN left them after a search in PBEsol, and corrected for its size", "program": "VASP 6.6.1, with our DFT code for the band gap and the permittivities, and pydefect 0.10.1 for the correction", "known_error": "Twenty donors' levels were 0.13 eV from measured ones on average, but the eight deeper than 0.1 eV were 0.3 off and the worst 1.2."}, "notes": ["Charges from +1 to −1 were calculated, in a supercell of 48 atoms whose images lie 10.3 Å apart. There, at one mean-value k-point, away from Γ, VASP relaxed nine defect structures with PBEsol, and then, with r²SCAN, the best at each charge that the defect held. A relaxation stops, often at its first step in the second functional, once it is predicted to gain under 4 meV more in the first or 8 meV in the second, and that gain is counted. One that runs out of steps may have up to 50 meV left. The size correction (after Kumagai and Oba) uses a static permittivity of 12.2 to 12.3 by axis.", "Only the nearest neighbours are listed, so longer bonds may be left out.", "The remaining notes are on the crystal's structure and ground state.", "The gap in r²SCAN is typically 20 to 30% too narrow, by our tests."], "values": {"host_band_gap_eV": 1.79, "stable_charges": [1, -1], "transition_levels": [{"charges": "+1/-1", "above_valence_band_eV": 1.18, "below_conduction_band_eV": 0.61}]}, "structure": {"cell": {"a": 12.112, "b": 5.557, "c": 5.537, "beta": 116.85}, "sites": [["Zn", "4c", 0.1212, 0, 0.8621], ["Si", "4c", 0.1232, 0.514, 0.3786], ["As", "2a", 0, 0.2726, 0], ["As", "4c", 0.2499, 0.7599, 0.2611], ["P", "2b", 0, 0.74, 0.5]], "relaxed_in": "r²SCAN", "starting_structure": "a calculated one from the Materials Project"}, "ground_state": {"method": "r²SCAN", "program": "our DFT code", "energy_above_hull_meV_per_atom": 4, "magnetic_order": "none"}, "notes_on_the_results": {"notes": ["VASP then ran HSE06 on three of the defect's structures and on the perfect cell, with the atoms held. Those are the states that were stable in r²SCAN or might become so, and the hybrid hasn't tested any other charge. The valence-band top is the perfect cell's highest level, moved by r²SCAN's step from its k-point to the true top, and the gap of 1.8 eV is HSE06's by our DFT code.", "As the Fermi level rises through the gap, the defect's charge goes from +1 to −1. (+1/−1) lies 1.18 eV above the valence-band top and 0.61 eV below the conduction-band bottom. It takes more than one electron at once (negative U), and there the charge 0 lies 0.55 eV higher.", "Counting from the valence-band top, the study from r²SCAN's energies, in the same gap, has (+1/−1) at 1.11 eV.", "At a charge of +1, it has 2 Si at 1.70 Å, where P had 2 Si at 2.27 Å and 2 Zn at 2.37 Å (of which 2 Zn are now 3.32 to 3.40 Å away), and lies 0.7 Å off the site. At a charge of −1, it has 1 Si at 1.64 Å and 2 Zn at 2.06 to 2.09 Å, where P had 2 Si at 2.27 Å and 2 Zn at 2.37 Å (of which 1 Si is now 3.09 Å away), and lies 0.9 Å off the site, and one Zn atom has moved 1.2 Å towards the defect's site."]}, "run_times": {"this_property": ["Our DFT code, r²SCAN single point (8 atoms, 60 k-points): 9 s on 4 vCPUs (AMD EPYC).", "Our DFT code, HSE06 single point with band energies (8 atoms, 5×5×5 k-mesh, bands at 3 k-points): 1.8 min on 16 vCPUs (AMD EPYC).", "Our DFT code, r²SCAN single point with band energies (8 atoms, 135 k-points, bands at 4 k-points): 13 s on 4 vCPUs (AMD EPYC).", "Our DFT code, r²SCAN DFPT Γ-point phonons, permittivity and Born charges with their ground state (8 atoms, 128 k-points, 9×9×9 k-mesh for the density and further k-points of its own for the field's response): 88 s on 16 vCPUs (AMD EPYC).", "pydefect, finite-size charge corrections, 13 runs: 1 to 3 s each on 4 vCPUs, summing to 26 s.", "Its runs, timed or not, include those on the perfect crystal, and the semilocal search for the defect's structures."]}}